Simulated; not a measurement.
{"material": "P6₃/mmc RhTe(10-10) on Pm-3m NbIr₃(110)", "family": "joints between two conductors", "design": {"substrate": "NbIr3", "film": "RhTe", "fit": 1}, "method": "One abrupt interface between two stoichiometric slabs in vacuum, at 0 K, with the film strained to the substrate. Indices are on the axes of each space group's standard setting. Each crystal was relaxed beforehand in r²SCAN+rVV10 in VASP. The learned potential PET-MAD ranked its faces and endings, and with D3 chose the arrangement, and but for magnetic metals and some other magnets set the film's thinning and inner displacements and each slab's far face, which DFT holds as they are. r²SCAN+rVV10 in our DFT code (PAW, 480 eV, dipole correction) relaxed up to 6 Å on each side of the interface, and the same atoms of each slab alone, for up to three pairs of endings. The values are those of the pair with the highest work of separation less the cost of its two cuts, which is the potential's less what the bare slabs gain in DFT.", "check_against_measurements": {"summary": "The works were compared with published values for 30 pairs. The 6 pairs of solid elements, whose values rest on estimated surface energies, were 0.27 J/m² off (root mean square), but the 24 of a metal on a carbide, nitride or boride, mostly measured as liquid drops and then raised by 28% (the median by which the solid metals' calculated surface energies exceed their liquids' measured surface tensions), were 1.3 J/m² too high on average, and their differences hardly beat predicting none (1.15 against 1.26 J/m²). The work functions of 41 faces, nearly all of elements, were 0.31 eV off, and 0.11 eV too low on average. Works between other compounds, and the distance, are unchecked. About a fifth of the library was added after this comparison: most of its magnets, ordered alloys and semimetals, every crystal of over 24 atoms, and those with Pr, Nd or a noble gas.", "properties": {"work of separation": {"bar": "missed, with an error in a change of 1.18 J/m², against a bar of 0.45 and 1.44 for predicting no change", "least_change_taken_as_resolved": "1.45 J/m²"}, "contact potential": {"bar": "missed, with an error in a change of 0.41 eV, against a bar of 0.30 and 0.82 for predicting no change", "least_change_taken_as_resolved": "0.45 eV"}}}, "warnings": ["Nothing tests how far the two crystals would react in time, or whether this interface could be grown. Other faces, endings or oxygen contents can give very different values."], "substrate": {"formula": "NbIr3", "space_group": "Pm-3m", "lattice_lengths_A": [3.888, 3.888, 3.888], "face": "(110)", "cells_in_the_ending": 1, "outer_planes_before_relaxing": "Ir₂, NbIr at 1.4 Å, Ir₂ at 2.7 Å", "on_the_relaxed_bare_face": "each element's outermost atom lies at a depth of 0.0 Å for Ir and 1.2 Å for Nb", "bare_work_function_eV": 4.6}, "film": {"formula": "RhTe", "space_group": "P6_3/mmc", "lattice_lengths_A": [4.006, 4.006, 5.693], "face": "(10-10)", "cells_in_the_ending": 1, "outer_planes_before_relaxing": "Te, Rh₂ at 1.2 Å, Te at 2.3 Å", "on_the_relaxed_bare_face": "each element's outermost atom lies at a depth of 0.0 Å for Te and 1.3 Å for Rh", "note": "The lattice lengths are the unstrained crystal's, and the bare levels the strained film's.", "bare_work_function_eV": 4.78}, "fit": "1 cell of RhTe(10-10) on 1 of NbIr₃(110), with [1-210] along [001], in 21.4 Å² and 36 atoms; the film is strained by −2.9% and −3.4% in the plane and +3.8% along its normal", "values": {"work_of_separation_J_per_m2": 3.0, "shortest_distance_across_A": 2.79, "contact_potential_eV": 0.18}, "standard_errors": {}, "definitions": {"work_of_separation_J_per_m2": "The energy to part the interface into two relaxed slabs, with the film still strained.", "shortest_distance_across_A": "The shortest distance between an atom of the substrate and one of the film.", "contact_potential_eV": "The film's work function less the substrate's, on the bare faces that join."}, "search": ["the learned potential PET-MAD, with D3's dispersion, relaxed 32 placings of 2 pairs of endings, and has a work of separation of 2.88 J/m² for this one", "NbIr₃ ends, before relaxing and in one cell of its face, in Ir₂, NbIr at 1.4 Å, Ir₂ at 2.7 Å", "RhTe ends, before relaxing and in one cell of its face, in Te, Rh₂ at 1.2 Å, Te at 2.3 Å"], "other_endings": ["in the same DFT with NbIr₃ ending in NbIr, Ir₂ at 1.4 Å, NbIr at 2.7 Å, which ranks 0.35 J/m² behind: contact potential +0.84 eV and work of separation 2.64 J/m², with a bare work function of 3.94 eV for NbIr₃ and Te–Ir nearest across (its joined cell's furthest atom, of Rh, moved 0.47 Å)"], "bonding": "shortest distance across 2.79 Å (Rh–Ir, the film's atom first); contacts within 1.17 times their covalent radii and 0.7 Å of both atoms' shortest: Rh–Ir 9.4 per nm² at 2.79–2.80 Å, Te–Ir 18.7 per nm² at 2.84–2.85 Å, Te–Nb 4.7 per nm² at 2.85 Å", "structure": {"cell_A": [[3.888, 0.0, 0.0], [0.0, 5.498, 0.0], [0.0, 0.0, 40.32]], "symbols": "Nb Ir Ir Ir Nb Ir Ir Ir Nb Ir Ir Ir Nb Ir Ir Ir Nb Ir Ir Ir Te Rh Rh Te Te Rh Rh Te Te Rh Rh Te Te Rh Rh Te", "substrate_atoms": 20, "positions_from_the_learned_potential_A": [[0.0, 2.75, 6.71], [0.0, 5.49, 6.73], [1.94, 4.11, 7.87], [1.94, 1.38, 7.88], [3.89, 5.5, 9.33], [3.89, 2.75, 9.31], [1.94, 1.38, 10.7], [1.94, 4.12, 10.7], [0.0, 2.75, 12.08], [0.0, 0.0, 12.08], [1.94, 4.12, 13.45], [1.94, 1.37, 13.45], [0.0, 0.0, 14.86], [0.0, 2.75, 14.82], [1.94, 1.37, 16.18], [1.94, 4.13, 16.18], [3.89, 2.75, 17.59], [0.0, 0.0, 17.58], [1.94, 4.17, 18.9], [1.95, 1.33, 18.9], [1.96, 5.49, 33.61], [0.02, 1.34, 32.28], [0.01, 4.15, 32.28], [1.96, 2.74, 31.21], [0.01, 5.49, 30.02], [1.96, 1.37, 28.82], [1.96, 4.12, 28.82], [0.01, 2.74, 27.57], [1.96, 5.49, 26.46], [0.01, 1.37, 25.22], [0.01, 4.12, 25.22], [1.96, 2.75, 23.98], [0.01, 0.0, 22.85], [1.95, 1.37, 21.69], [1.96, 4.13, 21.69], [0.01, 2.75, 20.42]], "relaxed_positions_A": [[0.0, 2.75, 6.71], [0.0, 5.49, 6.73], [1.94, 4.11, 7.87], [1.94, 1.38, 7.88], [3.89, 5.5, 9.33], [3.89, 2.75, 9.31], [1.94, 1.38, 10.7], [1.94, 4.12, 10.7], [0.0, 2.75, 12.08], [0.0, 0.0, 12.08], [1.94, 4.12, 13.45], [1.94, 1.37, 13.45], [0.0, 0.0, 14.87], [0.0, 2.75, 14.82], [1.94, 1.38, 16.18], [1.94, 4.12, 16.18], [3.89, 2.75, 17.58], [0.0, 0.0, 17.56], [1.94, 4.17, 18.91], [1.94, 1.33, 18.91], [1.95, 5.5, 33.61], [0.01, 1.34, 32.29], [0.01, 4.16, 32.29], [1.95, 2.75, 31.21], [0.01, 5.5, 30.02], [1.95, 1.38, 28.82], [1.95, 4.12, 28.83], [0.01, 2.75, 27.57], [1.95, 5.5, 26.46], [0.01, 1.37, 25.22], [0.01, 4.12, 25.22], [1.95, 2.75, 23.99], [0.01, 0.0, 22.86], [1.95, 1.36, 21.7], [1.95, 4.14, 21.7], [0.01, 2.75, 20.43]], "largest_force_eV_per_A": 0.027}, "run_times": ["structure search with the learned potential PET-MAD and D3 (36 atoms): 178 s on 16 vCPUs (AMD EPYC).", "r²SCAN+rVV10 relaxation of a slab in our DFT code, 5 runs (16 to 36 atoms): 29 to 104 s each on 16 vCPUs (AMD EPYC, Intel Xeon).", "r²SCAN+rVV10 single point of a slab in our DFT code, 5 runs (16 to 36 atoms): 13 to 81 s each on 16 vCPUs (AMD EPYC, Intel Xeon)."]}